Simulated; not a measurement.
{"film": "amorphous In–Ga oxide (In:Ga = 1:2)", "defect": "one added H", "method": "Plane-wave PAW DFT in VASP 6.6.1, with the potentials In_d, Ga_d_GW, Zn, O and H, at 450 eV, in a periodic amorphous cell of about 72 metal atoms, made self-consistent at the one k-point (¼, ¼, ¼). Each run begins with a rough one in PBEsol, which in a charged cell gives a BRMIX warning, as it starts from neutral atoms. Every run is a single point at a structure that r²SCAN relaxed in our DFT code, in a cell that a learned potential had quenched. A defect's structure is a minimum from a search about one site. It needn't be the lowest there, nor its charge the stable one. The cell has one defect for about 100 O, and a uniform background cancels any charge. Its O are matched to the perfect film's by the least movement, which also names any vacant site, and a distance from the defect is from the nearest of that site and its H. r²SCAN and LAK are meta-GGAs, and HSE06 is a screened hybrid. A quadrupole coupling, as NMR sees it, is C_Q = eQV_zz/h, where V_zz is the largest principal value in size of the electric field gradient at the nucleus, with the atoms at rest and no spin. η is that tensor's asymmetry, from 0 to 1, and near 1 the sign of C_Q means little. Q is 2.85783 for ²H, −25.58 for ¹⁷O, 772 for ¹¹⁵In, 107 for ⁷¹Ga and 122 for ⁶⁷Zn, in mb (Pyykkö, Mol. Phys. 116, 1328, 2018), the last good to 8%. The cores are frozen, so their polarisation is left out. The atoms described are any H, any hydroxyl's O, the nearest metal to any H on metal and, where electrons are trapped, the nearby metal or pair of metals whose spheres gain most s electrons in r²SCAN. Beside an H, those must also match the metals that hold the electrons in our DFT code. If that leaves no O or no metal, the most changed one is added, which is that within 4 Å whose 1s level the defect moves most, up or down. In, Ga and Zn count as bonded to O within 2.65, 2.35 and 2.5 Å, and to H within 2.45, 2.2 and 2.25, and H to O within 1.3.", "film's_making": "The film is modelled by 8 cubic, periodic and stoichiometric cells of 180 atoms, with no surface and no hydrogen of their own. A learned potential cooled each from a melt, at 10 K/ps from 1,900 to 700 K, at no pressure. r²SCAN relaxed the cells to zero pressure, though a cube keeps a shear stress of about 1 GPa, and aged them: it put a vacancy (neutral, and +2) or a proton at each O, or a hydride beside each metal atom, relaxed, undid that and relaxed again, and kept any form that was over 0.04 eV lower with no O–O or metal–metal bond. A wider search can still find lower ones. A sputtered or ALD film isn't made so, and its structure may differ.", "known_errors": "Against PySCF's r²SCAN with all electrons in 11 small molecules, the gradients at In, Ga and Zn were on average 10 to 12% too small with the usual potentials, and 2 to 4% with semicore ones, which free the next s and p shells. With either they were about 4% too small at O, and 3% too large at H. In four cells of amorphous InGaZnO₄, semicore potentials raised In's by 10%, Ga's by 9% and Zn's by 4%. No value here is corrected for that. In five defects' cells with the usual potentials, a cutoff of 600 eV or four k-points moved an element's in r²SCAN by under 1% on average. No larger cell was tried, and no second code has repeated a film.", "lab_check": "Against seven measured couplings of Zn, Ga and O in crystalline oxides and hydroxides, r²SCAN's median miss was 20%, which misses our bar of 15%, LAK's 20% and HSE06's 18%. r²SCAN's were 20 to 26% too small at three Ga, 43% at the one Zn, and up to 17% too large at three O. With semicore potentials, which we tried afterwards, its median miss was 18%. We found none at In or H, or in a film.", "series": "Quadrupole couplings: added H atoms in amorphous In–Ga oxide (In:Ga = 1:2)", "cell": {"name": "cell 7, site 105", "atoms_with_no_defect": "In24 Ga48 O108", "side_Å": 13.11, "film's_density_g/cm³": 5.82}, "charge": "−1", "hydrogen_is": "a hydroxyl", "atoms_within_4_Å_of_the_defect_or_described_below,_by_their_numbers_in_this_cell,_xyz_in_Å": "H 180: 0.00 0.00 0.00; O 74: -0.80 0.14 -0.56; O 152: 0.86 -0.19 1.50; Ga 46: -1.00 -1.07 -1.95; In 8: -2.30 1.36 0.61; Ga 67: -0.41 -1.04 2.58; O 97: -1.98 -0.18 2.16; Ga 49: 1.45 1.40 2.39; O 106: 1.39 2.59 1.07; O 84: 0.31 -2.23 -2.18; O 155: 2.27 1.28 -1.77; Ga 68: 2.73 -0.93 1.28; O 136: 2.87 -1.85 -0.47; O 148: 3.40 0.64 0.53; O 157: -0.88 0.06 -3.43; Ga 31: 2.72 2.34 -0.24; Ga 29: 1.64 -2.96 -1.31; O 123: -1.70 3.44 0.27; O 88: -2.59 -1.97 -2.14; O 105: 2.10 -2.46 2.19; O 86: -0.61 -2.91 2.54; Ga 45: -3.98 1.08 -1.34", "about_this_form": ["Its H is bonded as at charge +1, and metals nearby trap the two further electrons. Except in Ga-rich films with no In, such forms nearly always lie over their site's form at +1 in HSE06, even with the Fermi level at the conduction edge.", "The film doesn't go back once this defect is undone, so its changes include a lasting rearrangement."], "nuclei": [{"nucleus": "²H of atom 180", "is": "a hydroxyl's H", "neighbours_(and_how_many_O_each_metal_has)": "nearest O at 0.986 and 1.74 Å; its O has Ga at 1.86 Å (4 O), In at 2.26 Å (5 O)", "C_Q_MHz": {"r²SCAN": 0.23, "LAK": 0.23, "HSE06": 0.232}, "η": {"r²SCAN": 0.09, "LAK": 0.09, "HSE06": 0.09}}, {"nucleus": "¹⁷O of atom 74", "is": "a hydroxyl's O", "neighbours_(and_how_many_O_each_metal_has)": "Ga at 1.86 Å (4 O), In at 2.26 Å (5 O); H at 0.986 Å", "from_the_defect_Å": 0.99, "in_the_perfect_film": "Ga at 1.91 Å (4 O), Ga at 1.92 Å (4 O), In at 2.11 Å (6 O)", "moved_from_there_Å": 1.44, "in_the_perfect_film_in_r²SCAN": {"C_Q_MHz": 4.44, "η": 0.72}, "C_Q_MHz": {"r²SCAN": 6.54, "LAK": 6.27, "HSE06": 6.73}, "η": {"r²SCAN": 0.67, "LAK": 0.75, "HSE06": 0.67}}, {"nucleus": "⁷¹Ga of atom 45", "is": "a metal with a share of the trapped electrons", "neighbours": "O at 1.84, 1.92 and 1.99 Å; nearest metal In at 2.58 Å", "from_the_defect_Å": 4.33, "in_the_perfect_film": "O at 1.81, 1.90, 1.91 and 1.91 Å; nearest metal Ga at 2.73 Å", "moved_from_there_Å": 0.18, "s_electrons_gained_in_r²SCAN": 0.16, "in_the_perfect_film_in_r²SCAN": {"C_Q_MHz": 26.1, "η": 0.41}, "C_Q_MHz": {"r²SCAN": 27.2, "LAK": 28.3, "HSE06": 28.2}, "η": {"r²SCAN": 0.85, "LAK": 0.91, "HSE06": 0.87}}, {"nucleus": "¹¹⁵In of atom 8", "is": "a metal with a share of the trapped electrons", "neighbours": "O at 2.19, 2.21, 2.26, 2.29 and 2.44 Å; nearest metal Ga at 2.58 Å", "from_the_defect_Å": 2.74, "in_the_perfect_film": "O at 2.11, 2.15, 2.16, 2.17, 2.22 and 2.35 Å; nearest metal Ga at 3.12 Å", "moved_from_there_Å": 0.69, "s_electrons_gained_in_r²SCAN": 0.12, "in_the_perfect_film_in_r²SCAN": {"C_Q_MHz": 165, "η": 0.66}, "C_Q_MHz": {"r²SCAN": -177, "LAK": -190, "HSE06": -195}, "η": {"r²SCAN": 0.79, "LAK": 0.74, "HSE06": 0.76}}], "other_atoms_within_4_Å": {"columns": "the atom (and its neighbours), its distance from the defect in Å, C_Q in MHz in the perfect film in r²SCAN, the same here in r²SCAN, LAK and HSE06, and η here in r²SCAN", "rows": ["O 152 (Ga3, was InGa2) 1.74 4.17 4.13 3.99 4.20 0.36", "Ga 46 (4 O) 2.44 19.2 11.8 11.8 12.4 0.69", "Ga 67 (4 O, was 5 O) 2.81 15.6 13.8 13.7 14.2 0.73", "O 97 (In2Ga) 2.94 4.22 5.38 4.95 5.61 0.43", "Ga 49 (4 O) 3.12 -15.1 -28.8 -29.0 -29.8 0.84", "O 106 (InGa2) 3.13 4.98 5.25 4.80 5.51 0.28", "O 84 (Ga2) 3.14 -6.94 -5.63 -5.13 -5.93 0.63", "O 155 (InGa2) 3.15 4.94 4.76 4.37 5.01 0.69", "Ga 68 (5 O) 3.16 -28.2 -31.7 -32.1 -33.0 0.55", "O 136 (In2Ga2) 3.44 -1.53 -1.87 -1.73 -1.96 0.49", "O 148 (InGa2) 3.50 -5.13 -5.44 -5.20 -5.58 0.69", "O 157 (Ga3) 3.55 6.33 6.44 6.08 6.61 0.26", "Ga 31 (5 O) 3.60 10.2 6.6 6.5 6.8 0.72", "Ga 29 (4 O) 3.63 -21.6 -19.9 -19.9 -20.8 0.40", "O 123 (In3Ga) 3.84 3.23 3.29 3.09 3.42 0.41", "O 88 (InGa2) 3.90 5.94 6.01 5.62 6.20 0.28", "O 105 (Ga3) 3.90 4.47 3.61 3.43 3.75 0.84", "O 86 (Ga3) 3.91 6.16 6.61 6.28 6.73 0.17"]}, "run_times": ["r²SCAN ground state, with core levels and field gradients, in VASP, 2 runs (180 to 181 atoms): 566 to 698 s each on 16 vCPUs (AMD EPYC, Intel Xeon).", "LAK ground state, with core levels and field gradients, in VASP (181 atoms): 982 s on 16 vCPUs (AMD EPYC).", "HSE06 ground state, with core levels and field gradients, in VASP (181 atoms): 3,604 s on 16 vCPUs (AMD EPYC)."]}